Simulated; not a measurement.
{"material": "amorphous Hf₆₅Ti₁₉La₁₆ oxide", "nominal_atomic_percent": {"Hf": 22.26, "La": 5.48, "O": 65.75, "Ti": 6.51}, "how_its_cells_were_made": "The learned potential PET-MAD-S 1.6 cooled 6 melts of about 99 atoms (starting temperature 4300 to 4500 K) at 94 to 99 K/ps, with its pressure corrected to DFT's, to 45% of their starting temperature, and then to 300 K in a few ps. VASP, in r²SCAN+rVV10 without spin, then relaxed each glass's atoms and volume at 0 K. Springs kept the hot anions from pairing. So fast a quench leaves more disorder than a real glass has, and the composition may really crystallise or unmix.", "cell": "Number 6 of 6. One cell's values scatter about the glass's.", "atoms_in_the_cell": {"Hf": 22, "La": 4, "O": 64, "Ti": 7}, "structure": {"method": "A learned potential's quench, last relaxed in r²SCAN+rVV10 by our DFT code.", "cubic_cell_side_angstrom": 10.716, "positions_angstrom": {"Hf": [[8.11, 4.45, 1.24], [8.27, 7.01, 3.05], [3.03, 4.05, 6.69], [2.2, 9.59, 10.18], [8.59, 9.77, 0.71], [2.86, 7.29, 4.27], [0.38, 1.69, 0.49], [5.99, 1.75, 5.91], [5.52, 8.61, 1.57], [5.27, 6.38, 6.46], [0.25, 5.5, 5.28], [2.92, 10.26, 2.59], [5.63, 4.39, 3.96], [5.98, 3.39, 9.06], [10.09, 4.65, 8.54], [3.5, 3.22, 0.76], [1.83, 6.98, 7.96], [8.22, 7.5, 6.46], [5.94, 1.21, 2.61], [3.08, 6.74, 0.55], [10.35, 6.87, 0.49], [3.26, 1.8, 8.69]], "La": [[5.83, 10.62, 9.45], [6.97, 6.65, 9.69], [1.52, 10.64, 5.97], [9.13, 2.08, 3.54]], "O": [[4.99, 4.04, 5.98], [9.79, 5.71, 2.2], [3.45, 7.84, 2.4], [10.04, 0.31, 4.88], [1.44, 5.93, 3.64], [4.46, 5.94, 4.47], [9.24, 5.18, 10.3], [7.07, 0.77, 4.26], [3.55, 4.94, 10.65], [9.49, 8.94, 7.04], [7.7, 1.01, 6.95], [3.95, 1.41, 2.05], [4.74, 2.11, 10.31], [7.27, 5.17, 3.02], [6.81, 10.55, 1.45], [6.46, 7.75, 7.47], [7.88, 6.58, 1.08], [1.18, 8.95, 8.22], [7.58, 9.18, 5.43], [5.06, 10.68, 5.85], [7.06, 5.96, 5.52], [2.29, 1.0, 4.01], [7.21, 1.79, 9.7], [1.14, 4.93, 7.19], [7.18, 2.72, 2.21], [6.78, 8.82, 10.6], [10.07, 0.52, 7.49], [4.91, 10.04, 3.22], [0.5, 0.06, 9.81], [9.43, 6.79, 4.86], [1.47, 7.18, 5.92], [6.6, 8.1, 3.23], [8.59, 10.59, 9.45], [6.24, 5.11, 7.89], [3.44, 10.54, 8.82], [3.07, 7.68, 9.46], [2.18, 9.22, 4.22], [2.44, 3.74, 4.78], [8.79, 6.11, 7.78], [4.93, 2.3, 4.22], [6.6, 4.4, 10.64], [9.59, 0.65, 1.42], [1.65, 0.16, 1.2], [2.06, 2.39, 10.19], [9.38, 8.39, 1.96], [7.97, 3.41, 8.11], [4.26, 3.98, 2.52], [1.78, 2.99, 2.05], [10.54, 3.94, 4.03], [5.09, 6.97, 0.59], [1.28, 5.6, 1.03], [3.96, 9.68, 0.66], [1.32, 8.1, 0.55], [9.6, 4.26, 6.42], [3.49, 6.03, 7.25], [5.3, 1.72, 7.81], [9.52, 8.38, 9.99], [4.57, 8.15, 5.45], [3.92, 3.69, 8.44], [9.98, 3.27, 1.49], [0.51, 6.23, 9.25], [2.35, 2.04, 6.95], [10.11, 2.64, 9.39], [7.32, 3.3, 5.2]], "Ti": [[8.83, 10.52, 6.1], [5.75, 9.4, 4.82], [3.05, 2.59, 3.56], [8.71, 1.63, 8.62], [7.79, 4.47, 6.56], [10.18, 9.67, 8.71], [0.58, 4.57, 2.39]]}}, "density": {"method": "The volume that VASP's r²SCAN+rVV10 gave after the learned potential's quench.", "known_error": "It was 4% from the measured density (root mean square) in 45 oxide glasses and dense films.", "g_per_cm3": 7.88}, "thermal_conductivity": {"method": "Calculated by the harmonic theory of Allen and Feldman, in r²SCAN+rVV10 without spin, by our plane-wave PAW DFT code. That relaxed the cell's atoms again at its volume, to 0.003 eV/Å, and found its force constants by perturbation theory, at 500 eV and Γ. They were interpolated to 4×4×4 wavevectors, with the long-ranged forces of the Born charges. A mode's diffusivity sums its couplings to the others by the heat flux, and we gave that sum's delta function a Gaussian's standard deviation of 1.2 meV, which is four spacings of the lower half of the modes. The modes have Bose–Einstein statistics, and the structure is frozen at every temperature. Anharmonicity, the long free paths of sound waves, any electrons' heat and a film's interfaces are left out.", "known_error": "It usually reads low, and it failed its check on films. For about 55 bulk oxide glasses at room temperature, it gave a median 0.8 of the measured value, and 0.65 to 1.1 for eight in ten. About a quarter of those were measured as diffusivities, which we multiplied by our own heat capacities. For 19 oxide and nitride films the median was 0.8 too, but that range was 0.5 to 1.6, and it predicted the changes between one laboratory's films no better than assuming none. In–Zn and In–Ga–Zn oxides read 0.45 to 0.75, and no oxide of Hf or Zr could be checked. Other temperatures are nearly unchecked, and the cold values can be much lower still, as Si₃N₄'s was at 100 K.", "at_300_k_w_per_m_k": 0.811, "along_x_y_and_z_at_300_k_w_per_m_k": [0.78, 0.845, 0.807], "by_temperature_w_per_m_k": {"100 K": 0.377, "150 K": 0.532, "200 K": 0.654, "250 K": 0.745, "300 K": 0.811, "400 K": 0.893, "500 K": 0.94, "600 K": 0.968}}, "dielectric_response": {"method": "Perturbation theory in r²SCAN+rVV10 by our DFT code, on a shifted 2×2×2 mesh, with the ions' part from the harmonic modes at Γ. One soft mode can dominate that part in a cell.", "known_error": "These weren't themselves checked against measurements. In 356 oxide cells both constants were a median 2% above those of a method in VASP, whose static constant erred by about 25% against measured oxides. That one was 1.6 to 1.8 times too high for five of nine films with much La or Zr, and only 0.4 to 0.6 of the four highest measured constants, those of Nb₂O₅, SrTa₂O₆, LaLuO₃ and a bismuth borate.", "electronic_dielectric_constant": 4.51, "static_dielectric_constant": 21.9, "mean_born_charges_e": {"Hf": 5.04, "La": 4.33, "O": -2.52, "Ti": 4.78}}, "run_times": ["r²SCAN+rVV10 relaxation, perturbation theory with a field and Allen–Feldman sums in our DFT code (97 atoms): 717 s on 16 vCPUs (AMD EPYC)."]}